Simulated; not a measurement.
{"formula": "CuGe3Se4", "space_group": "Pmn2_1", "property": "electric field gradients and quadrupole couplings", "method": {"name": "r²SCAN", "program": "dft", "known_error": "In our tests on 74 crystals, 83 quadrupole couplings of various elements lay typically 10% from the measured ones, and within 25% four times in five, though small ones can be far off."}, "notes": ["The gradients are for atoms at rest. Vzz is the tensor's principal value of largest size. A coupling is the size of eQVzz/h, for the isotope's tabulated quadrupole moment Q (Stone, IAEA, INDC(NDS)-0833, 2021). A site's number counts its element's sites in the structure's order."], "caution": "Some of these results are doubtful; see the notes after them.", "values": {"sites": {"Cu": {"Vzz_1e21_V_per_m2": -2.74, "asymmetry": 0.05, "Vzz_axis": "at 30° to its shortest bond (to Se)", "isotope": "63Cu", "quadrupole_coupling_size_MHz": 14.6, "highest_NQR_line_MHz": 7.3}, "Ge1": {"Vzz_1e21_V_per_m2": 5.02, "asymmetry": 0.94, "isotope": "73Ge", "quadrupole_coupling_size_MHz": 23.8, "highest_NQR_line_MHz": 3.67}, "Ge2": {"Vzz_1e21_V_per_m2": -2.66, "asymmetry": 0.87, "isotope": "73Ge", "quadrupole_coupling_size_MHz": 12.6, "highest_NQR_line_MHz": 1.96}, "Se1": {"Vzz_1e21_V_per_m2": 23.3, "asymmetry": 0.97}, "Se2": {"Vzz_1e21_V_per_m2": -24.8, "asymmetry": 0.86}, "Se3": {"Vzz_1e21_V_per_m2": -12.6, "asymmetry": 0.69}}}, "structure": {"cell": {"a": 10.267, "b": 6.008, "c": 5.955}, "sites": [["Cu", "2a", 0, 0.1753, 0], ["Ge", "2a", 0, 0.799, 0.455], ["Ge", "4b", 0.2504, 0.2998, 0.4666], ["Se", "2a", 0, 0.2318, 0.3969], ["Se", "2a", 0, 0.7893, 0.8929], ["Se", "4b", 0.2279, 0.2912, 0.8916]], "relaxed_in": "r²SCAN", "starting_structure": "a calculated one from the Alexandria database"}, "ground_state": {"method": "r²SCAN", "program": "dft", "energy_above_hull_meV_per_atom": 124, "magnetic_order": "none"}, "notes_on_the_results": {"notes": ["Among the atoms of Cu, Vzz lies along 2 different directions.", "By Löwdin's projections, Cu's d orbitals hold 9.81 electrons, and dxy + dx²−y² − (dxz + dyz)/2 − dz² is +0.02, with z along the axis of Vzz. These counts move charge from anions to cations, so they compare only between sites with like neighbours, and to about 0.03 electron. A positive imbalance makes Vzz more positive, but uneven p orbitals, which aren't counted, often outweigh it.", "At Ge1, Ge2, Se1, Se2 and Se3, a coarser mesh of k-points may change the gradient by up to a quarter, or by 0.04 × 10²¹ V/m² where it is small.", "Where the asymmetry is near 1, Vzz's sign and axis say little."]}, "run_times": {"this_property": ["r²SCAN single point with electric field gradients, 2 runs (16 atoms): 22 s (240 k-points) and 60 s (540 k-points) on 16 vCPUs.", "r²SCAN single point (16 atoms, 240 k-points): 37 s on 16 vCPUs (AMD EPYC).", "Together these used 32 vCPU-minutes."]}}